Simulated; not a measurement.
{"formula": "YbTe", "space_group": "Fm-3m", "property": "the elastic constants, and the bulk, shear and Young's moduli", "method": {"name": "small strains, starting from the crystal as relaxed in SCAN", "program": "VASP 6.6.1", "run_in": "SCAN", "as_run": ["VASP strained the relaxed crystal, in SCAN."], "in_general": "The cell is strained slightly along each independent direction, its atoms are relaxed, and the elastic constants are read from the stresses, in the ground state's own method and magnetic order. The moduli are Hill's means for a dense polycrystal at 0 K. They say how a perfect crystal gives at first, and nothing of when it yields or breaks. Our DFT code, VASP or ABINIT gives the forces and stresses, and our own scripts fit the constants to them. Outside our DFT code they also relax the atoms, and they correct VASP's stress for its cutoff."}, "notes": ["VASP strained the relaxed crystal, in SCAN."], "structure": {"cell": {"a": 6.235}, "sites": [["Yb", "4a", 0, 0, 0], ["Te", "4b", 0.5, 0.5, 0.5]], "relaxed_in": "SCAN", "starting_structure": "a measured one from the Crystallography Open Database"}, "values": {"bulk_modulus_in_GPa": 41, "shear_modulus_in_GPa": 30, "Young's_modulus_in_GPa": 72}, "notes_on_the_results": {"notes": ["Elastic constants in GPa (atoms relaxed under strains of about 2%): C₁₁ = 111, C₁₂ = 6.1, C₄₄ = 20.0.", "A polycrystal, by Hill's mean: bulk modulus 41.3 GPa, shear modulus 29.8 GPa, Young's modulus 72.1 GPa, Poisson's ratio 0.21."]}, "run_times": {"this_calculation": ["The learned potential PET-OMat, finite-difference Hessian to precondition DFT's relaxation, 2 runs (2 atoms): 1 s each on 4 vCPUs (Intel Xeon).", "VASP, SCAN relaxation in a fixed cell for the elastic constants, 2 runs (2 atoms, 19×19×19 k-mesh, 1 step): 11 to 17 min each on 16 vCPUs (AMD EPYC).", "Together these used 7.7 vCPU-hours."]}}